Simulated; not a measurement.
{"material": "amorphous Sr₀.₆Ta₀.₄O₁.₆ on Si", "family": "amorphous insulators on silicon, germanium and other cubic channels", "design": {"channel": "Si", "host": "Sr", "guest": "Ta", "share": 0.4, "nitrogen": 0}, "what": "one periodic stack of amorphous Sr₀.₆Ta₀.₄O₁.₆ and Si(001), with two interfaces", "formula": "Sr24Ta16O80Si88", "method": "A stack is periodic, with two abrupt interfaces on Si(001), and has no native oxide, interlayer, hydrogen or fixed charge. The insulator has just enough extra anions to take the electrons of the faces' cut bonds. The insulator was melted and quenched between the faces by the learned potential PET-MAD, with every mass set to 25 u, under restraints that keep the channel whole, its back bonds free of anions, the anions apart and the film unpolarised. Then r²SCAN relaxed it for up to about eight steps at one k-point, with the channel's inner planes held, and lined up the two sides by the potentials at their atoms. The insulator's edges are medians over 6 cells of the glass alone, which PET-MAD quenched and r²SCAN relaxed. They are from PBE0 with 1/ε∞ of exact exchange, in one snapshot of PET-MAD's zero-point and 300 K vibrations. The channel's edges are HSE06's at r²SCAN's lattice, with the valence edge raised as spin–orbit coupling raises r²SCAN's. The code is our DFT code, but for the channel's lattice and spin–orbit shift and the glass's ε∞, which are VASP's.", "check_against_measurements": {"summary": "This method failed its check, against internal photoemission from one group on 12 channels and photoemission from seven groups on silicon. Between channels, a change in the insulator's conduction edge over the channel's valence edge was 0.68 eV off (root mean square), where 0.5 was allowed and predicting no change gives 0.70. A change of insulator was 0.69 eV off for electrons, against 0.64, and 0.87 for holes, against 0.92. Without silica, both were about twice as far off as predicting no change. Against internal photoemission, the conduction edges of insulators other than silica lay 0.5 eV too low on silicon, on average, and 0.5 eV too high on germanium. Barriers for holes were 0.7 eV too high on average, and Al₂O₃'s and HfO₂'s on silicon 0.9 to 2.3 eV too high. Nine of the alloy channels weren't compared, SiGe among them. The channel's gap, which the barrier for electrons subtracts, is unchecked, as are the density, the permittivity and the bonds.", "properties": {}}, "caveats": ["The potential feels no long-range field, and it sets where the ions near the interface end up, and so the interface's dipole. Melting eight pairs again in r²SCAN moved their mean barriers by up to 0.7 eV, and the standard errors leave that out.", "A stack has a gap if r²SCAN gives it over 0.3 eV at its one k-point. The others are averaged in, and the mean is unsound if they are the majority.", "By our own rule, a cell is partly crystallised if its cations' strongest Bragg peak is over half a perfect crystal's. Glassy ones have 0.15 to 0.4 of it, and some lie between.", "The hybrid's gaps of these glasses can miss those of real films by about 2 eV either way. Silica's is 9.9 eV against a measured 8.9 (Afanas'ev and Stesmans, 2000)."], "this_stack": {"electron_barrier_ev": 0.866, "hole_barrier_ev": 4.181, "r2scan_gap_at_one_k_point_ev": 1.005}, "mean_of_all_stacks": {"electron_barrier_ev": 1.195, "hole_barrier_ev": 3.852, "percent_with_a_gap": 100.0}, "partly_crystallised": false, "strongest_bragg_peak_of_the_cations": 0.258, "mean_atom_of_the_channel_faces": {"bonds_to_insulator_anions": 2.062, "bonds_to_insulator_cations": 0.0, "bonds_along_the_face": 0.0, "share_with_under_four_bonds": 0.0}, "largest_force_left_ev_angstrom": 0.232, "quench_ps": 13.8, "structure_from_learned_potential": {"lattice_angstrom": [[10.88, 0.0, 0.0], [0.0, 10.88, 0.0], [0.0, 0.0, 33.611]], "sites_fractional": [["Si", 0.0298, 0.0221, 0.4108], ["Si", 0.2331, 0.2335, 0.3962], ["Si", 0.9749, 0.4889, 0.405], ["Si", 0.275, 0.7687, 0.4107], ["Si", 0.4613, 0.9939, 0.4042], ["Si", 0.7904, 0.2552, 0.4169], ["Si", 0.5345, 0.5195, 0.404], ["Si", 0.7304, 0.7369, 0.4111], ["Si", 0.1171, 0.3817, 0.3636], ["Si", 0.3706, 0.1242, 0.3572], ["Si", 0.1273, 0.872, 0.3683], ["Si", 0.3816, 0.6297, 0.3674], ["Si", 0.6376, 0.3708, 0.364], ["Si", 0.8761, 0.1207, 0.368], ["Si", 0.62, 0.8789, 0.3699], ["Si", 0.8693, 0.6341, 0.3658], ["Si", 0.9964, 0.2475, 0.3243], ["Si", 0.243, 0.9929, 0.3224], ["Si", 0.0009, 0.7524, 0.3255], ["Si", 0.2529, 0.5046, 0.3255], ["Si", 0.5048, 0.2556, 0.3231], ["Si", 0.748, 0.999, 0.3266], ["Si", 0.5021, 0.7537, 0.3252], ["Si", 0.7519, 0.5021, 0.3237], ["Si", 0.125, 0.125, 0.2832], ["Si", 0.375, 0.375, 0.2832], ["Si", 0.125, 0.625, 0.2832], ["Si", 0.375, 0.875, 0.2832], ["Si", 0.625, 0.125, 0.2832], ["Si", 0.875, 0.375, 0.2832], ["Si", 0.625, 0.625, 0.2832], ["Si", 0.875, 0.875, 0.2832], ["Si", 0.0, 0.0, 0.2428], ["Si", 0.25, 0.25, 0.2428], ["Si", 0.0, 0.5, 0.2428], ["Si", 0.25, 0.75, 0.2428], ["Si", 0.5, 0.0, 0.2428], ["Si", 0.75, 0.25, 0.2428], ["Si", 0.5, 0.5, 0.2428], ["Si", 0.75, 0.75, 0.2428], ["Si", 0.125, 0.375, 0.2023], ["Si", 0.375, 0.125, 0.2023], ["Si", 0.125, 0.875, 0.2023], ["Si", 0.375, 0.625, 0.2023], ["Si", 0.625, 0.375, 0.2023], ["Si", 0.875, 0.125, 0.2023], ["Si", 0.625, 0.875, 0.2023], ["Si", 0.875, 0.625, 0.2023], ["Si", 0.0, 0.25, 0.1618], ["Si", 0.25, 0.0, 0.1618], ["Si", 0.0, 0.75, 0.1618], ["Si", 0.25, 0.5, 0.1618], ["Si", 0.5, 0.25, 0.1618], ["Si", 0.75, 0.0, 0.1618], ["Si", 0.5, 0.75, 0.1618], ["Si", 0.75, 0.5, 0.1618], ["Si", 0.125, 0.125, 0.1214], ["Si", 0.375, 0.375, 0.1214], ["Si", 0.125, 0.625, 0.1214], ["Si", 0.375, 0.875, 0.1214], ["Si", 0.625, 0.125, 0.1214], ["Si", 0.875, 0.375, 0.1214], ["Si", 0.625, 0.625, 0.1214], ["Si", 0.875, 0.875, 0.1214], ["Si", 0.0005, 0.9992, 0.0783], ["Si", 0.2535, 0.249, 0.0811], ["Si", 0.0019, 0.4984, 0.0809], ["Si", 0.2515, 0.7514, 0.0786], ["Si", 0.4995, 0.9997, 0.0799], ["Si", 0.7516, 0.2477, 0.0786], ["Si", 0.5038, 0.4956, 0.0821], ["Si", 0.7527, 0.7471, 0.0815], ["Si", 0.1361, 0.3819, 0.0415], ["Si", 0.3738, 0.1237, 0.0387], ["Si", 0.1275, 0.8753, 0.0351], ["Si", 0.3858, 0.6221, 0.0419], ["Si", 0.6219, 0.3716, 0.0388], ["Si", 0.8762, 0.1265, 0.0354], ["Si", 0.6316, 0.876, 0.0415], ["Si", 0.8749, 0.6184, 0.0405], ["Si", 0.0241, 0.2502, 0.001], ["Si", 0.2262, 0.0325, 0.9951], ["Si", 0.981, 0.7559, 0.9985], ["Si", 0.2825, 0.4851, 0.9998], ["Si", 0.4798, 0.2657, 0.9972], ["Si", 0.7695, 0.9717, 0.9959], ["Si", 0.5276, 0.7304, 0.0025], ["Si", 0.7279, 0.5144, 0.9992], ["O", 0.1397, 0.1295, 0.4159], ["O", 0.9674, 0.3859, 0.7068], ["O", 0.0414, 0.6825, 0.7255], ["Sr", 0.8589, 0.0875, 0.8543], ["O", 0.8998, 0.4566, 0.8833], ["O", 0.9498, 0.2039, 0.903], ["Ta", 0.4891, 0.2691, 0.454], ["Sr", 0.9854, 0.2112, 0.6583], ["O", 0.7129, 0.9777, 0.9517], ["Sr", 0.8412, 0.0458, 0.4997], ["Ta", 0.0844, 0.2399, 0.5577], ["O", 0.8751, 0.8637, 0.9901], ["Sr", 0.7828, 0.7501, 0.928], ["Sr", 0.0765, 0.9318, 0.5859], ["O", 0.3732, 0.3684, 0.9893], ["O", 0.8639, 0.0297, 0.7802], ["O", 0.7162, 0.7429, 0.7821], ["Sr", 0.4969, 0.9813, 0.9317], ["Ta", 0.0471, 0.5315, 0.6938], ["Ta", 0.2168, 0.9612, 0.687], ["O", 0.4783, 0.0895, 0.4425], ["O", 0.6123, 0.4305, 0.678], ["O", 0.9508, 0.377, 0.561], ["Sr", 0.2648, 0.6534, 0.7683], ["O", 0.9412, 0.8497, 0.6395], ["Sr", 0.6564, 0.6288, 0.7142], ["O", 0.3073, 0.2784, 0.437], ["O", 0.4654, 0.5123, 0.767], ["O", 0.0215, 0.9736, 0.4569], ["O", 0.4577, 0.4262, 0.9057], ["O", 0.9951, 0.2394, 0.8048], ["Ta", 0.6577, 0.2804, 0.656], ["O", 0.2629, 0.2588, 0.7877], ["Sr", 0.8189, 0.2618, 0.7514], ["O", 0.6292, 0.5734, 0.833], ["O", 0.6099, 0.3093, 0.5999], ["O", 0.8808, 0.6368, 0.6758], ["O", 0.1125, 0.2843, 0.5045], ["O", 0.4662, 0.785, 0.9633], ["O", 0.122, 0.1436, 0.9836], ["O", 0.4467, 0.262, 0.5047], ["O", 0.755, 0.2512, 0.5291], ["O", 0.2492, 0.5506, 0.9589], ["O", 0.555, 0.7308, 0.6461], ["O", 0.2792, 0.0217, 0.7341], ["Ta", 0.7337, 0.9205, 0.7728], ["Ta", 0.232, 0.4755, 0.6109], ["Sr", 0.3981, 0.3671, 0.7135], ["O", 0.9922, 0.6937, 0.9554], ["O", 0.2051, 0.7277, 0.8826], ["O", 0.9776, 0.3391, 0.9647], ["Ta", 0.0898, 0.8194, 0.855], ["O", 0.9655, 0.1181, 0.5636], ["Sr", 0.9057, 0.3784, 0.4879], ["O", 0.6772, 0.9259, 0.8272], ["O", 0.0301, 0.5253, 0.4489], ["O", 0.5598, 0.3166, 0.838], ["O", 0.076, 0.9918, 0.8606], ["O", 0.7439, 0.4635, 0.7714], ["O", 0.227, 0.7052, 0.451], ["O", 0.4141, 0.6957, 0.7117], ["Sr", 0.2421, 0.0997, 0.483], ["Sr", 0.8821, 0.5771, 0.8162], ["O", 0.1463, 0.3069, 0.608], ["O", 0.3295, 0.6269, 0.6229], ["Ta", 0.8562, 0.3384, 0.9194], ["O", 0.5234, 0.2152, 0.9535], ["O", 0.7969, 0.7929, 0.4494], ["O", 0.3626, 0.8914, 0.4225], ["O", 0.9904, 0.7819, 0.5454], ["Sr", 0.1737, 0.1521, 0.907], ["O", 0.9364, 0.7459, 0.8643], ["Ta", 0.5876, 0.4295, 0.794], ["O", 0.2493, 0.4843, 0.5572], ["Ta", 0.5293, 0.2815, 0.8956], ["O", 0.6303, 0.6247, 0.4215], ["O", 0.8755, 0.1913, 0.4515], ["O", 0.6016, 0.0017, 0.752], ["Ta", 0.1345, 0.3395, 0.8146], ["O", 0.6391, 0.6339, 0.9855], ["O", 0.2058, 0.4948, 0.7086], ["Sr", 0.6048, 0.9832, 0.6812], ["O", 0.8215, 0.3113, 0.6275], ["O", 0.049, 0.9403, 0.7105], ["O", 0.2126, 0.1144, 0.5566], ["O", 0.7334, 0.5145, 0.5682], ["O", 0.1013, 0.502, 0.8004], ["Ta", 0.7745, 0.3485, 0.5731], ["O", 0.858, 0.3947, 0.4158], ["Sr", 0.0062, 0.7516, 0.4739], ["Ta", 0.5968, 0.7463, 0.8315], ["O", 0.3901, 0.93, 0.6617], ["O", 0.5712, 0.2863, 0.7607], ["O", 0.2826, 0.0046, 0.9521], ["O", 0.7599, 0.1724, 0.6869], ["O", 0.4412, 0.7592, 0.8148], ["Sr", 0.099, 0.0307, 0.779], ["O", 0.2037, 0.7943, 0.6682], ["O", 0.1254, 0.8112, 0.8017], ["O", 0.0799, 0.5375, 0.6364], ["O", 0.4733, 0.4495, 0.4437], ["O", 0.7099, 0.2597, 0.899], ["Sr", 0.9114, 0.6466, 0.5956], ["O", 0.169, 0.3433, 0.8681], ["O", 0.1736, 0.0775, 0.649], ["O", 0.5918, 0.7713, 0.8866], ["O", 0.7893, 0.8556, 0.7153], ["O", 0.429, 0.1483, 0.8798], ["O", 0.7663, 0.4544, 0.9566], ["Sr", 0.092, 0.5475, 0.9121], ["Ta", 0.3874, 0.7481, 0.6613], ["Sr", 0.4565, 0.1368, 0.7997], ["O", 0.5177, 0.1815, 0.6638], ["Sr", 0.2474, 0.4821, 0.4771], ["O", 0.3634, 0.3897, 0.6336], ["Ta", 0.9399, 0.8011, 0.692], ["Sr", 0.3545, 0.1757, 0.612], ["O", 0.6617, 0.2687, 0.4447], ["Sr", 0.5371, 0.53, 0.6064], ["Sr", 0.403, 0.6425, 0.9118]]}, "structure_after_r2scan": {"lattice_angstrom": [[10.88, 0.0, 0.0], [0.0, 10.88, 0.0], [0.0, 0.0, 33.611]], "sites_fractional": [["Si", 0.0294, 0.0228, 0.408], ["Si", 0.2329, 0.234, 0.396], ["Si", 0.9754, 0.4904, 0.405], ["Si", 0.2753, 0.7717, 0.4092], ["Si", 0.461, 0.996, 0.4032], ["Si", 0.7815, 0.2646, 0.4119], ["Si", 0.5341, 0.5227, 0.4043], ["Si", 0.7276, 0.741, 0.41], ["Si", 0.1174, 0.3829, 0.3638], ["Si", 0.3705, 0.1263, 0.3569], ["Si", 0.1284, 0.8729, 0.3674], ["Si", 0.3819, 0.6302, 0.3676], ["Si", 0.6375, 0.3729, 0.3653], ["Si", 0.8758, 0.1223, 0.3671], ["Si", 0.6195, 0.882, 0.3688], ["Si", 0.8703, 0.6371, 0.3663], ["Si", 0.9973, 0.2475, 0.3241], ["Si", 0.2441, 0.9937, 0.3219], ["Si", 0.0013, 0.7528, 0.3251], ["Si", 0.2533, 0.505, 0.3253], ["Si", 0.5064, 0.257, 0.3232], ["Si", 0.7498, 1.0, 0.3256], ["Si", 0.502, 0.754, 0.3248], ["Si", 0.7527, 0.5033, 0.324], ["Si", 0.125, 0.125, 0.2832], ["Si", 0.375, 0.375, 0.2832], ["Si", 0.125, 0.625, 0.2832], ["Si", 0.375, 0.875, 0.2832], ["Si", 0.625, 0.125, 0.2832], ["Si", 0.875, 0.375, 0.2832], ["Si", 0.625, 0.625, 0.2832], ["Si", 0.875, 0.875, 0.2832], ["Si", 0.0, 0.0, 0.2428], ["Si", 0.25, 0.25, 0.2428], ["Si", 0.0, 0.5, 0.2428], ["Si", 0.25, 0.75, 0.2428], ["Si", 0.5, 0.0, 0.2428], ["Si", 0.75, 0.25, 0.2428], ["Si", 0.5, 0.5, 0.2428], ["Si", 0.75, 0.75, 0.2428], ["Si", 0.125, 0.375, 0.2023], ["Si", 0.375, 0.125, 0.2023], ["Si", 0.125, 0.875, 0.2023], ["Si", 0.375, 0.625, 0.2023], ["Si", 0.625, 0.375, 0.2023], ["Si", 0.875, 0.125, 0.2023], ["Si", 0.625, 0.875, 0.2023], ["Si", 0.875, 0.625, 0.2023], ["Si", 0.0, 0.25, 0.1618], ["Si", 0.25, 0.0, 0.1618], ["Si", 0.0, 0.75, 0.1618], ["Si", 0.25, 0.5, 0.1618], ["Si", 0.5, 0.25, 0.1618], ["Si", 0.75, 0.0, 0.1618], ["Si", 0.5, 0.75, 0.1618], ["Si", 0.75, 0.5, 0.1618], ["Si", 0.125, 0.125, 0.1214], ["Si", 0.375, 0.375, 0.1214], ["Si", 0.125, 0.625, 0.1214], ["Si", 0.375, 0.875, 0.1214], ["Si", 0.625, 0.125, 0.1214], ["Si", 0.875, 0.375, 0.1214], ["Si", 0.625, 0.625, 0.1214], ["Si", 0.875, 0.875, 0.1214], ["Si", 0.9984, 0.9985, 0.078], ["Si", 0.2517, 0.2497, 0.0816], ["Si", 0.0003, 0.4993, 0.0811], ["Si", 0.2494, 0.7524, 0.0793], ["Si", 0.5002, 0.9989, 0.0797], ["Si", 0.7517, 0.2459, 0.0789], ["Si", 0.5033, 0.4954, 0.0825], ["Si", 0.751, 0.7493, 0.0808], ["Si", 0.1318, 0.3806, 0.0418], ["Si", 0.3701, 0.1215, 0.0397], ["Si", 0.1232, 0.8723, 0.0352], ["Si", 0.3824, 0.6225, 0.0433], ["Si", 0.6196, 0.3675, 0.0398], ["Si", 0.8722, 0.1237, 0.0343], ["Si", 0.6297, 0.8769, 0.0391], ["Si", 0.8724, 0.6183, 0.0405], ["Si", 0.0216, 0.2471, 0.0015], ["Si", 0.2226, 0.0289, 0.9969], ["Si", 0.9772, 0.7541, 0.9979], ["Si", 0.2803, 0.4844, 0.0021], ["Si", 0.4734, 0.2645, 0.9993], ["Si", 0.7692, 0.9708, 0.9923], ["Si", 0.523, 0.7259, 0.003], ["Si", 0.7251, 0.5102, 0.0011], ["O", 0.1392, 0.1296, 0.4158], ["O", 0.9667, 0.3734, 0.7058], ["O", 0.0417, 0.6639, 0.7289], ["Sr", 0.8276, 0.044, 0.8706], ["O", 0.8893, 0.4487, 0.8838], ["O", 0.9358, 0.1924, 0.9034], ["Ta", 0.4896, 0.2695, 0.4549], ["Sr", 0.9967, 0.1831, 0.6599], ["O", 0.7197, 0.9835, 0.9465], ["Sr", 0.8054, 0.0252, 0.4803], ["Ta", 0.0953, 0.2328, 0.5624], ["O", 0.8709, 0.8593, 0.9866], ["Sr", 0.7774, 0.715, 0.9294], ["Sr", 0.0868, 0.9228, 0.5858], ["O", 0.3722, 0.3705, 0.9898], ["O", 0.8629, 0.0145, 0.7882], ["O", 0.7151, 0.7299, 0.7839], ["Sr", 0.4907, 0.9767, 0.9357], ["Ta", 0.0479, 0.5176, 0.694], ["Ta", 0.242, 0.9485, 0.6965], ["O", 0.4839, 0.0893, 0.4421], ["O", 0.6287, 0.4141, 0.6785], ["O", 0.9655, 0.3737, 0.5631], ["Sr", 0.2554, 0.6395, 0.7724], ["O", 0.9689, 0.8413, 0.6431], ["Sr", 0.6902, 0.6087, 0.7154], ["O", 0.3082, 0.2764, 0.4372], ["O", 0.4333, 0.4834, 0.78], ["O", 0.0134, 0.9712, 0.4538], ["O", 0.4409, 0.4144, 0.9019], ["O", 0.9815, 0.2433, 0.8056], ["Ta", 0.6745, 0.2645, 0.6558], ["O", 0.2434, 0.2247, 0.7976], ["Sr", 0.8082, 0.2467, 0.755], ["O", 0.6249, 0.5589, 0.8341], ["O", 0.6252, 0.302, 0.6002], ["O", 0.8942, 0.6287, 0.675], ["O", 0.1112, 0.2648, 0.5073], ["O", 0.4632, 0.7762, 0.9626], ["O", 0.1198, 0.141, 0.9843], ["O", 0.4494, 0.2591, 0.5059], ["O", 0.7743, 0.2349, 0.5304], ["O", 0.2478, 0.5506, 0.961], ["O", 0.5731, 0.7239, 0.6516], ["O", 0.2899, 0.0127, 0.7444], ["Ta", 0.7358, 0.9081, 0.7758], ["Ta", 0.2468, 0.4754, 0.6123], ["Sr", 0.4127, 0.3868, 0.7131], ["O", 0.9921, 0.6892, 0.955], ["O", 0.1892, 0.7043, 0.8826], ["O", 0.9775, 0.3323, 0.9635], ["Ta", 0.0742, 0.8022, 0.8574], ["O", 0.9833, 0.1209, 0.5822], ["Sr", 0.9175, 0.3578, 0.4865], ["O", 0.6593, 0.9139, 0.8275], ["O", 0.033, 0.5229, 0.4492], ["O", 0.5636, 0.2925, 0.8392], ["O", 0.0651, 0.9735, 0.8656], ["O", 0.7304, 0.4525, 0.7715], ["O", 0.2269, 0.7089, 0.4501], ["O", 0.442, 0.6301, 0.713], ["Sr", 0.2384, 0.0969, 0.4825], ["Sr", 0.8736, 0.558, 0.8183], ["O", 0.1701, 0.3036, 0.6097], ["O", 0.3432, 0.6293, 0.6256], ["Ta", 0.8482, 0.3305, 0.9202], ["O", 0.513, 0.2111, 0.9551], ["O", 0.7888, 0.8044, 0.4489], ["O", 0.3633, 0.8934, 0.4222], ["O", 0.0029, 0.7716, 0.5453], ["Sr", 0.1619, 0.1386, 0.9086], ["O", 0.9147, 0.7381, 0.8638], ["Ta", 0.5757, 0.4133, 0.7981], ["O", 0.2577, 0.4904, 0.5591], ["Ta", 0.5169, 0.2696, 0.8974], ["O", 0.6298, 0.6282, 0.422], ["O", 0.8704, 0.1902, 0.4455], ["O", 0.6139, 0.9924, 0.7505], ["Ta", 0.1237, 0.3297, 0.8191], ["O", 0.6326, 0.6263, 0.9866], ["O", 0.2068, 0.4801, 0.7086], ["Sr", 0.6308, 0.9643, 0.6804], ["O", 0.8359, 0.2918, 0.628], ["O", 0.065, 0.9301, 0.7149], ["O", 0.2208, 0.1042, 0.5582], ["O", 0.7477, 0.5028, 0.5696], ["O", 0.1016, 0.4921, 0.8021], ["Ta", 0.7903, 0.3357, 0.5737], ["O", 0.8572, 0.4006, 0.4165], ["Sr", 0.0059, 0.7496, 0.4723], ["Ta", 0.5907, 0.733, 0.8326], ["O", 0.4135, 0.9052, 0.6763], ["O", 0.561, 0.2782, 0.7605], ["O", 0.2772, 0.9977, 0.9537], ["O", 0.7752, 0.1569, 0.6879], ["O", 0.4338, 0.7438, 0.8166], ["Sr", 0.0941, 0.029, 0.7871], ["O", 0.2309, 0.7722, 0.6857], ["O", 0.113, 0.8012, 0.8043], ["O", 0.0926, 0.5309, 0.6369], ["O", 0.4733, 0.4513, 0.4442], ["O", 0.6975, 0.2548, 0.9033], ["Sr", 0.9294, 0.6303, 0.5935], ["O", 0.149, 0.3355, 0.873], ["O", 0.2067, 0.0622, 0.6563], ["O", 0.5911, 0.7545, 0.8873], ["O", 0.8077, 0.8432, 0.7188], ["O", 0.4217, 0.1343, 0.8812], ["O", 0.7682, 0.4568, 0.9576], ["Sr", 0.0862, 0.5259, 0.9176], ["Ta", 0.4061, 0.7244, 0.6697], ["Sr", 0.4475, 0.1184, 0.7986], ["O", 0.5405, 0.1555, 0.6581], ["Sr", 0.2513, 0.4909, 0.4736], ["O", 0.3834, 0.3908, 0.6336], ["Ta", 0.959, 0.7924, 0.6956], ["Sr", 0.3704, 0.1765, 0.6112], ["O", 0.6615, 0.2705, 0.4462], ["Sr", 0.5587, 0.5226, 0.6093], ["Sr", 0.3929, 0.6342, 0.9125]]}, "definitions": "The barrier for holes is the channel's valence edge less the insulator's, and that for electrons is the insulator's conduction edge less the channel's. By our own rule, the glass's valence edge passes over one filled level for every 20 anions, which in oxides usually puts it 0.2 to 0.7 eV under the highest, and with nitrogen can put it further. Its conduction edge passes over up to as many empty levels that are spread over fewer than ten atoms.", "run_times": ["r²SCAN and HSE06 on the channel's crystal in our DFT code (8 atoms): 26 s on 16 vCPUs (Intel Xeon).", "melt, quench and vibrations of the glass with PET-MAD, 6 runs (104 atoms): 2,223 to 2,954 s each on 4 vCPUs (AMD EPYC).", "r²SCAN relaxation of the glass in our DFT code, 6 runs (104 atoms): 167 to 684 s each on 16 vCPUs (AMD EPYC).", "levels of the glass in our DFT code, once with HSE06 and twice with dielectric-dependent PBE0, 6 runs (104 atoms): 292 to 450 s each on 16 vCPUs (AMD EPYC).", "melt and quench of the insulator on the channel with PET-MAD, 10 runs (208 atoms): 843 to 2,215 s each on 16 vCPUs (AMD EPYC, Intel Xeon).", "r²SCAN relaxation of the stack in our DFT code, 10 runs (208 atoms): 135 to 441 s each on 16 vCPUs (AMD EPYC, Intel Xeon)."]}